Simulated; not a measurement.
{"formula": "TiCoGa2", "space_group": "Cmcm", "property": "relaxed structure and formation energy", "method": {"name": "r²SCAN", "program": "dft", "known_error": "On magnetic metals in our tests, it missed measured formation enthalpies by 0.08 eV per atom and volumes by 2% on average. Its competing phases and elements may have used any of our builds. Put on one zero, their energies agreed within 0.13 meV per atom in nine of ten, but about one magnetic run in fifty ended in another state."}, "notes": ["A learned potential took the relaxation's first steps, and DFT finished it. No distortion of lower symmetry was looked for, except any that an order of spins or orbitals brings, so the crystal may be unstable against one.", "The hull is built from a list of measured and predicted phases of these elements, in the same method. Most of those were relaxed by a learned potential and then loosely by DFT, which in a few left the potential's cell as it was.", "In our tests the cohesive energies of 22 transition metals missed by 0.4 eV per atom on average, and a compound carries its elements' errors in proportion.", "The states at the Fermi level are averaged over about 0.1 eV.", "The formation energy is relative to ω-Ti (lower in r²SCAN than its usual form), ferromagnetic fcc Co (lower in r²SCAN than its usual form) and α-Ga.", "Our list of phases has no other structure of this formula, so none was compared.", "r²SCAN puts the magnetic metals Cr, Fe and Co too low in energy beside many of their compounds, so one that has been made can seem unstable, most of all where that element is among its competing phases. In our tests, the formation energies of CoSb, Co₂P, Zr₂Co, HfCo₂, FeGe, FeSi and Cr₃Si lay about 0.1 to 0.2 eV per atom above measured ones, but those of Pt's alloys with Cr or Fe (CrPt₃, FePt, FePt₃ and Fe₃Pt) lay about as far below."], "caution": "Some of these results are doubtful; see the notes after them.", "structure": {"cell": {"a": 3.973, "b": 9.11, "c": 6.168}, "sites": [["Ti", "4c", 0, 0.0726, 0.25], ["Co", "4c", 0, 0.8058, 0.25], ["Ga", "8f", 0, 0.3625, 0.0441]], "relaxed_in": "r²SCAN", "before_relaxation": {"source": "a calculated one from the Alexandria database", "space_group": "Cmcm", "cell": {"a": 3.998, "b": 9.203, "c": 6.228}, "sites": [["Ti", "4c", 0, 0.0729, 0.25], ["Co", "4c", 0, 0.8051, 0.25], ["Ga", "8f", 0, 0.3633, 0.0435]]}}, "values": {"formation_energy_eV_per_atom": -0.373, "energy_above_hull_meV_per_atom": 80, "cohesive_energy_eV_per_atom": 4.15, "band_gap_eV": 0.0, "states_at_fermi_level_per_eV_per_atom": 0.48, "unenhanced_sommerfeld_coefficient_mJ_per_K2_per_mol_of_atoms": 1.13, "density_g_per_cm3": 7.33, "volume_Å3_per_atom": 13.95, "magnetic_order": "antiferromagnetic", "kind_of_order_is_decided_in_this_method": false, "net_moment_μB_per_formula_unit": 0.0, "dimensions_of_bonding": 3, "is_polar": false, "nearest_neighbours_Å": {"Co–Ga": 2.38, "Ti–Co": 2.43}, "neighbours": {"Ti": "3 Co (1 at 2.43 and 2 at 2.91 Å), 10 Ga (4 at 2.75, 2 at 2.93 and 4 at 3.04 Å) and 2 Ti at 3.36 Å [2 more Co at 3.28 Å]", "Co": "6 Ga (2 at 2.38 and 4 at 2.41 Å) and 3 Ti (1 at 2.43 and 2 at 2.91 Å)", "Ga": "3 Co (1 at 2.38 and 2 at 2.41 Å), 4 Ga (1 at 2.54, 1 at 2.56 and 2 at 2.91 Å) and 5 Ti (2 at 2.75, 1 at 2.93 and 2 at 3.04 Å)"}, "shortest_distances_of_other_pairs_Å": {"Co–Co": 3.81}, "lowest_mixture_of_other_formulas": [{"formula": "Co2TiGa", "space_group": "Fm-3m", "share_of_atoms": 0.429, "formation_energy_eV_per_atom": -0.509, "structure_is_from": "the Materials Project"}, {"formula": "TiGa2", "space_group": "I4_1/amd", "share_of_atoms": 0.321, "formation_energy_eV_per_atom": -0.483, "structure_is_from": "the Materials Project"}, {"formula": "TiCoGa5", "space_group": "P4/mmm", "share_of_atoms": 0.25, "formation_energy_eV_per_atom": -0.321, "structure_is_from": "the Materials Project"}], "energy_above_that_mixture_meV_per_atom": 80}, "notes_on_the_results": {"notes": ["The magnetic order is undecided, since the lowest states are too close to rank with confidence. Only some starts reach its moments, and DFT often gives such a metal moments that the real one lacks, so this one's may not be real."]}, "run_times": {"relaxation_and_ground_state": ["The learned potential PET-OMat, first guess at the structure, which DFT may not use (8 atoms): 9 s on 4 vCPUs (AMD EPYC).", "r²SCAN single point, 10 runs (8 atoms): from 10 s (80 k-points, spin-polarised) to 40 s (288 k-points, spin-polarised, light settings) on 4 vCPUs (Intel Xeon), summing to 3.4 min.", "r²SCAN single point, 8 runs (16 atoms, spin-polarised): from 14 s (144 k-points, light settings) to 40 s (432 k-points) on 16 vCPUs, summing to 3.8 min.", "r²SCAN relaxation, 4 runs: from 12 s (8 atoms, 320 k-points, 7 steps) to 73 s (16 atoms, 432 k-points, spin-polarised, 5 steps) on 16 vCPUs (Intel Xeon), summing to 2.0 min.", "r²SCAN single point with band energies (16 atoms, 432 k-points, bands at 205 k-points, spin-polarised): 1.8 min on 16 vCPUs (Intel Xeon).", "Together these used 2.2 vCPU-hours."]}}